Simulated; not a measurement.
{"formula": "Mn3O4", "space_group": "I4_1/amd", "property": "how the gap and the moments change with volume and pressure", "method": {"name": "a calculation under pressure, starting from the crystal as relaxed in vdW-DF2", "program": "VASP 6.6.1", "run_in": "vdW-DF2", "as_run": ["VASP calculated the response to pressure, in vdW-DF2."], "in_general": "The crystal is held at 2% less and more volume, or 1% if its gap is narrow, with its shape and atoms relaxed, in the ground state's own method and magnetic order. The gap is that method's own, and not a hybrid's. No slope counts where the two sides differ widely, as when another band edge or spin state takes over. Our DFT code or VASP gives each cell's forces, stress, moments and levels. Our DFT code relaxes the atoms, and our own scripts do so for VASP, whose stress they correct for its cutoff. They also choose the cells and take differences."}, "structure": {"origin_choice": 2, "cell": {"a": 5.86, "c": 9.708}, "sites": [["Mn", "4a", 0, 0.75, 0.125], ["Mn", "8d", 0, 0, 0.5], ["O", "16h", 0, 0.0271, 0.2536]], "relaxed_in": "vdW-DF2", "starting_structure": "a measured one from the Crystallography Open Database"}, "values": {"gap's_slope_with_the_logarithm_of_the_volume_in_eV": 3.06, "gap's_slope_with_pressure_in_meV_per_GPa": -29.0, "least_direct_gap's_slope_with_the_logarithm_of_the_volume_in_eV": 3.11, "growth_of_the_moments_for_1%_more_volume_in_%": 0.24, "bulk_modulus_under_hydrostatic_pressure_in_GPa": 105}, "notes_on_the_results": {"notes": ["VASP calculated the response to pressure, in vdW-DF2.", "Under pressure: with 2% less and more volume (steps of 0.02 in ln V), and the shape and atoms relaxed, in the same magnetic order, the pressure changes by +2.25 and −1.97 GPa, which is a bulk modulus of 105 GPa. Each 1% of volume changes a by 0.16% and c by 0.69%.", "The vdW-DF2 gap changes by −63 meV when squeezed and by +60 meV when stretched, so dE/d ln V is 3.06 eV and dE/dP is −29.0 meV per GPa.", "The least direct gap changes by −63 meV when squeezed and by +61 meV when stretched, so its dE/d ln V is 3.11 eV and its dE/dP is −29.5 meV per GPa.", "The integral of the spin density's size, which is 1.72 μB per atom, changes by −0.51% when squeezed and by +0.45% when stretched, so d ln m/d ln V is 0.24."]}, "run_times": {"this_calculation": ["The learned potential PET-OMat, finite-difference Hessian to precondition DFT's relaxation, 6 runs (14 atoms): 9 to 12 s each on 4 vCPUs (Intel Xeon), summing to 61 s.", "VASP, vdW-DF2 relaxation in a fixed cell, 6 runs (14 atoms, 245 k-points, spin-polarised): from 7.4 min (2 steps) to 12 min (3 steps) on 16 vCPUs (AMD EPYC), summing to 58 min.", "VASP, vdW-DF2 single point with band energies, 3 runs (14 atoms, 245 k-points, bands at 79 k-points, spin-polarised): 9.3 to 11 min each on 16 vCPUs (AMD EPYC), summing to 30 min.", "Together these used 24 vCPU-hours."]}}